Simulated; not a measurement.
{"formula": "Ca2CuRuO6", "space_group": "P2_1/c", "property": "relaxed structure and formation energy", "method": {"name": "r²SCAN+U (U = 3 eV on Cu)", "program": "dft", "known_error": "On oxides, oxysalts and halides of mono- and divalent Cu in our tests, each left out of the fit of its elements' energies, it missed measured formation enthalpies by 0.02 eV per atom on average. Its competing phases and elements may have used any of our builds. Put on one zero, their energies agreed within 0.13 meV per atom in nine of ten, but about one magnetic run in fifty ended in another state."}, "notes": ["A learned potential took the relaxation's first steps, and DFT finished it. No distortion of lower symmetry was looked for, except any that an order of spins or orbitals brings, so the crystal may be unstable against one.", "The hull is built from a list of measured and predicted phases of these elements, in the same method. Most of those were relaxed by a learned potential and then loosely by DFT, which in a few left the potential's cell as it was.", "The energies of the metals with a U, and of O₂, F₂ and Cl₂, each have a shift that is fitted to measured formation enthalpies.", "A label such as O1 counts that element's sites, in the structure's order.", "The formation energy is relative to fcc Ca, Cu's fitted energy, hcp Ru and O₂'s fitted energy.", "Our list of phases has no other structure of this formula, so none was compared.", "The calculation leaves out spin–orbit coupling, which is strong on Ru, and can change or remove the moments, and with them the order and any gap.", "r²SCAN+U can choose the wrong magnetic order, or give one to a crystal that really has none.", "Where Cu is beyond divalent, the gap and the moments can be false: r²SCAN with a U gave both to LaCuO₃, whose films are paramagnetic metals (Wang et al., arXiv:2504.07369, 2025)."], "caution": "Some of these results are doubtful; see the notes after them.", "values": {"formation_energy_eV_per_atom": -1.978, "energy_above_hull_meV_per_atom": 29, "band_gap_eV": 0.11, "gap_is_direct": false, "least_direct_gap_eV": 0.33, "density_g_per_cm3": 5.09, "volume_Å3_per_atom": 11.12, "magnetic_order": "ferrimagnetic", "kind_of_order_is_decided_in_this_method": true, "net_moment_μB_per_formula_unit": 1.0, "dimensions_of_bonding": 3, "is_polar": false, "nearest_neighbours_Å": {"Ru–O": 1.93, "Cu–O": 1.99, "Ca–O": 2.3}, "neighbours": {"Ca": "8 O at 2.30 to 2.67 Å [1 more O at 3.12 Å]", "Cu": "6 O (2 at 1.99, 2 at 2.03 and 2 at 2.04 Å) [CuO₆ octahedron]", "Ru": "6 O (2 at 1.93 and 4 at 1.94 Å) [RuO₆ octahedron]", "O1": "1 Ru at 1.94 Å, 1 Cu at 2.03 Å (Ru–O–Cu 150°) and 3 Ca (1 at 2.32, 1 at 2.53 and 1 at 2.63 Å)", "O2": "1 Ru at 1.94 Å, 1 Cu at 2.04 Å (Ru–O–Cu 149°) and 3 Ca (1 at 2.33, 1 at 2.52 and 1 at 2.67 Å)", "O3": "1 Ru at 1.93 Å, 1 Cu at 1.99 Å (Ru–O–Cu 149°) and 2 Ca at 2.30 and 2.35 Å"}, "shortest_distances_of_other_pairs_Å": {"Ca–Cu": 3.07, "Ca–Ru": 3.09, "Ca–Ca": 3.73, "Cu–Ru": 3.78}, "lowest_mixture_of_other_formulas": [{"formula": "Ca4Ru2O9", "space_group": "P2_1/c", "share_of_atoms": 0.5, "formation_energy_eV_per_atom": -2.449, "structure_is_by_analogy": true}, {"formula": "CaCu2O4", "space_group": "I4_1/a", "share_of_atoms": 0.233, "formation_energy_eV_per_atom": -1.479, "structure_is_from": "the Materials Project"}, {"formula": "CaRuO4", "space_group": "Pbcn", "share_of_atoms": 0.2, "formation_energy_eV_per_atom": -1.915, "structure_is_from": "OQMD"}, {"formula": "CuO", "space_group": "C2/c", "share_of_atoms": 0.067, "formation_energy_eV_per_atom": -0.813, "structure_is_from": "the Materials Project"}], "energy_above_that_mixture_meV_per_atom": 29}, "structure": {"cell": {"a": 5.332, "b": 5.517, "c": 9.234, "beta": 125.05}, "sites": [["Ca", "4e", 0.2342, 0.0597, 0.7486], ["Cu", "2a", 0, 0, 0], ["Ru", "2d", 0.5, 0, 0.5], ["O", "4e", 0.1585, 0.1966, 0.4534], ["O", "4e", 0.258, 0.7101, 0.45], ["O", "4e", 0.3467, 0.0266, 0.2533]], "relaxed_in": "r²SCAN+U (U = 3 eV on Cu)", "before_relaxation": {"source": "a calculated one from the Alexandria database", "space_group": "P2_1/c", "cell": {"a": 5.401, "b": 5.647, "c": 9.296, "beta": 125.24}, "sites": [["Ca", "4e", 0.2329, 0.0646, 0.7482], ["Cu", "2a", 0, 0, 0], ["Ru", "2d", 0.5, 0, 0.5], ["O", "4e", 0.1564, 0.1907, 0.4518], ["O", "4e", 0.2611, 0.7112, 0.4467], ["O", "4e", 0.3512, 0.031, 0.2524]]}}, "notes_on_the_results": {"notes": ["Through its 8 O, Ca shares faces with 1 Cu and 1 Ru, edges with 4 Ca, 2 Cu and 2 Ru, and corners with 6 Ca, 1 Cu and 1 Ru. Through its 6 O, Cu shares faces with 2 Ca, edges with 4 Ca, and corners with 2 Ca and 6 Ru. Through its 6 O, Ru shares faces with 2 Ca, edges with 4 Ca, and corners with 2 Ca and 6 Cu.", "Occupations of the d shells' natural orbitals, out of 1 for each spin, with U = 3 eV on Cu: Cu, majority 0.99 × 3, 0.98 × 2 and minority 1.00 × 2, 0.99, 0.64, 0.55.", "The electrons with a U may settle in several states, and this is the lowest that a search found in this cell.", "The band gap is indirect, from the zone-boundary point k = (0.5, 0, 0) to Γ. Both edges of the gap belong to the majority spin. The least direct gap within one spin lies at a point near k = (0, 0.1, 0). Here k is in the reciprocal axes of the conventional cell.", "The crystal has moments on Ru, which has no U, and in our tests on such compounds so narrow a gap in r²SCAN+U was typically a seventh of HSE06's."]}, "run_times": {"relaxation_and_ground_state": ["The learned potential PET-MAD, first guess at the structure, which DFT may not use (20 atoms): 14 s on 4 vCPUs (AMD EPYC).", "r²SCAN+U single point, 9 runs (20 atoms): from 15 s (24 k-points, spin-polarised, light settings) to 28 s (48 k-points, spin-polarised) on 4 vCPUs (AMD EPYC), summing to 2.8 min.", "r²SCAN+U single point, 27 runs (spin-polarised): from 12 s (20 atoms, 120 k-points, light settings) to 75 s (40 atoms, 100 k-points) on 16 vCPUs (AMD EPYC), summing to 16 min.", "r²SCAN+U search for the lowest filling of the orbitals, 2 runs (20 atoms, 12 k-points, spin-polarised, light settings): 14 to 37 s each on 4 vCPUs (AMD EPYC).", "r²SCAN+U relaxation, 3 runs (spin-polarised): from 48 s (20 atoms, 200 k-points, 8 steps) to 3.8 min (40 atoms, 100 k-points, 10 steps) on 16 vCPUs (AMD EPYC), summing to 6.2 min.", "r²SCAN+U single point with band energies, 3 runs (20 atoms, 200 k-points, spin-polarised): from 26 s (bands at 28 k-points) to 56 s (bands at 181 k-points) on 16 vCPUs (AMD EPYC), summing to 1.9 min.", "Together these used 6.7 vCPU-hours."]}}